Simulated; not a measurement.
{"formula": "TiVZn2", "space_group": "P4/mmm", "property": "orbital make-up of the electronic states", "method": {"name": "r²SCAN, with Löwdin's projections of the states", "program": "our DFT code", "known_error": "In our tests on 61 crystals, our DFT code and VASP agreed within 0.05 eV on a centre and 1 point on a share nine times in ten, but another choice of orbitals often changes a share by 10 to 60% of itself, and typically moves a centre by 0.1 eV, or by 0.3 for an early metal's d and 0.7 for a metal's p."}, "notes": ["Our DFT code projects the states on free atoms' orbitals, made orthogonal by Löwdin's method, and our own script averages over energy, so counts and shares are approximate.", "A shell's centre is the mean energy of the middle 80% of its filled states, over all its element's atoms, and its marks are the means around their 10% and 90% points. Its count includes its share of the bonds, so a formally empty shell has one too.", "In our tests against measurement (in arXiv:1505.05245 and arXiv:2007.11150), r²SCAN put the d states of Zn and Cd 1.6 to 3.2 eV too high.", "Energies are from the Fermi level, and states are counted down to −17 eV. A shell may have gaps between its marks, so its centre is a mean and needn't be a level. Weight in a distant band can pull a mark far out, and the centre too.", "Densities of states are of both spins, and are converged to about 5%, except beside narrow peaks and in dips. Those at the Fermi level are averaged over about 0.1 eV, so beside a steep edge they take in its tail.", "The rest of the states lies in shells that aren't named, such as most elements' outer s, or in no orbital, as between the atoms. Most metals' empty p shells aren't projected on, so their neighbours' counts and shares take in part of that weight.", "The remaining notes are on the crystal's structure and ground state.", "r²SCAN can give a metal moments that are too large, or that the real one lacks, and can choose the wrong order."], "caution": "The crystal's structure or ground state is in some doubt; see the notes after the results.", "structure": {"cell": {"a": 3.829, "c": 3.969}, "sites": [["Ti", "1a", 0, 0, 0], ["V", "1c", 0.5, 0.5, 0], ["Zn", "2e", 0, 0.5, 0.5]], "relaxed_in": "r²SCAN", "starting_structure": "a calculated one from the Alexandria database"}, "values": {"filled_shells": {"Ti 3d": {"electrons_per_atom": 3.2, "centre_eV": -1.58, "lower_mark_eV": -4.5, "upper_mark_eV": -0.3}, "V 3d": {"electrons_per_atom": 4.1, "centre_eV": -1.68, "lower_mark_eV": -3.8, "upper_mark_eV": -0.6}, "Zn 3d": {"electrons_per_atom": 9.9, "centre_eV": -7.39, "lower_mark_eV": -7.8, "upper_mark_eV": -7.0}}, "states_at_the_fermi_level_per_eV_per_atom": 0.62, "mean_states_per_eV_per_atom_in_ranges_from_the_fermi_level": {"−1.5 to 0 eV": 0.76, "−0.3 to 0 eV": 0.49, "0 to 0.3 eV": 0.65, "0 to 1.5 eV": 0.78}, "shares_at_the_fermi_level_percent": {"Ti 3d": 46, "V 3d": 37, "Zn 3d": 1, "the rest": 16}, "states_at_the_fermi_level_per_eV_per_atom_of_its_element": {"Ti 3d": 1.14, "V 3d": 0.92, "Zn 3d": 0.014}}, "ground_state": {"method": "r²SCAN", "program": "our DFT code", "energy_above_hull_meV_per_atom": 60, "magnetic_order": "antiferromagnetic"}, "notes_on_the_results": {"notes": ["Within 1.5 eV of the Fermi level the density of states, per eV and atom and averaged over about 0.1 eV, is highest (1.28) at the lower end of that range. Within 1.5 eV of the Fermi level it is lowest (0.42) at −0.25 eV.", "The remaining notes are on the crystal's structure and ground state.", "In its magnetic order, a distortion strains the crystal by up to 1.0%, which is averaged out in the structure that is given."]}, "run_times": {"this_property": ["Our DFT code, r²SCAN single point with density of states (8 atoms, 9×9×9 k-mesh, 17×17×17 k-mesh for the density of states, spin-polarised): 54 s on 16 vCPUs (AMD EPYC)."]}}